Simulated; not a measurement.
{"formula": "CeTcAsN", "space_group": "P4/nmm", "property": "orbital make-up of the electronic states", "method": {"name": "r²SCAN, with Löwdin's projections of the states", "program": "our DFT code", "known_error": "In our tests on 61 crystals, our DFT code and VASP agreed within 0.05 eV on a centre and 1 point on a share nine times in ten, but another choice of orbitals often changes a share by 10 to 60% of itself, and typically moves a centre by 0.1 eV, or by 0.3 for an early metal's d and 0.7 for a metal's p."}, "notes": ["Our DFT code projects the states on free atoms' orbitals, made orthogonal by Löwdin's method, and our own script averages over energy, so counts and shares are approximate.", "A shell's centre is the mean energy of the middle 80% of its filled states, over all its element's atoms, and its marks are the means around their 10% and 90% points. Its count includes its share of the bonds, so a formally empty shell has one too.", "What a shell has below the lowest energy that is counted, as in the 2s bands of N, O and F, is left out, so its count can be short.", "Energies are from the Fermi level, and states are counted down to −12 eV, or −17 for As 4s. A shell may have gaps between its marks, so its centre is a mean and needn't be a level. Weight in a distant band can pull a mark far out, and the centre too.", "Densities of states are of both spins, and are converged to about 5%, except beside narrow peaks and in dips. Those at the Fermi level are averaged over about 0.1 eV, so beside a steep edge they take in its tail.", "The rest of the states lies in shells that aren't named, such as most elements' outer s, or in no orbital, as between the atoms. Most metals' empty p shells aren't projected on, so their neighbours' counts and shares take in part of that weight.", "The d shell of Ce is wide enough to take in part of the neighbours' states, so its weight in the filled states and at the Fermi level can be too high.", "These states are calculated without spin–orbit coupling, which would split Ce 4f.", "The remaining notes are on the crystal's structure and ground state.", "r²SCAN leaves the 4f electron of trivalent Ce at the Fermi level, which can make an insulator a metal. A partly filled 4f shell has several states in r²SCAN, and a calculation can end in one that is up to 0.1 eV per atom above the lowest.", "r²SCAN can give a metal moments that are too large, or that the real one lacks, and can choose the wrong order."], "caution": "The crystal's structure or ground state is in some doubt; see the notes after the results.", "structure": {"origin_choice": 2, "cell": {"a": 3.983, "c": 8.816}, "sites": [["Ce", "2c", 0.25, 0.25, 0.3742], ["Tc", "2a", 0.75, 0.25, 0], ["As", "2c", 0.25, 0.25, 0.8291], ["N", "2b", 0.75, 0.25, 0.5]], "relaxed_in": "r²SCAN", "starting_structure": "a calculated one from the Alexandria database"}, "values": {"filled_shells": {"Ce 5d": {"electrons_per_atom": 1.8, "centre_eV": -3.43, "lower_mark_eV": -6.9, "upper_mark_eV": -2.0}, "Ce 4f": {"electrons_per_atom": 1.0, "centre_eV": -1.9, "lower_mark_eV": -3.2, "upper_mark_eV": -0.6}, "Tc 4d": {"electrons_per_atom": 6.2, "centre_eV": -2.46, "lower_mark_eV": -5.1, "upper_mark_eV": -0.5}, "As 4s": {"electrons_per_atom": 1.6, "centre_eV": -11.6, "lower_mark_eV": -12.1, "upper_mark_eV": -7.9}, "As 4p": {"electrons_per_atom": 3.5, "centre_eV": -3.8, "lower_mark_eV": -5.2, "upper_mark_eV": -1.6}, "N 2p": {"electrons_per_atom": 3.6, "centre_eV": -2.77, "lower_mark_eV": -3.9, "upper_mark_eV": -1.6}}, "states_at_the_fermi_level_per_eV_per_atom": 0.34, "mean_states_per_eV_per_atom_in_ranges_from_the_fermi_level": {"−1.5 to 0 eV": 0.53, "−0.3 to 0 eV": 0.38, "0 to 0.3 eV": 0.48, "0 to 1.5 eV": 2.37}, "shares_at_the_fermi_level_percent": {"Tc 4d": 74, "Ce 4f": 14, "As 4p": 5, "Ce 5d": 3, "N 2p": 1, "the rest": 3}, "states_at_the_fermi_level_per_eV_per_atom_of_its_element": {"Ce 5d": 0.037, "Ce 4f": 0.18, "Tc 4d": 0.99, "As 4s": 0.003, "As 4p": 0.072, "N 2p": 0.009}}, "ground_state": {"method": "r²SCAN", "program": "our DFT code", "energy_above_hull_meV_per_atom": 3, "magnetic_order": "ferromagnetic", "kind_of_order_is_decided_in_this_method": false}, "notes_on_the_results": {"notes": ["Within 1.5 eV of the Fermi level the density of states, per eV and atom and averaged over about 0.1 eV, is highest (6.76) at +0.65 eV. It stays above half of that from +0.48 to +0.83 eV. Within 1.5 eV of the Fermi level it is lowest (0.33) at −0.05 eV.", "The remaining notes are on the crystal's structure and ground state.", "The magnetic order is undecided, since the lowest states are too close to rank with confidence."]}, "run_times": {"this_property": ["Our DFT code, r²SCAN single point with density of states, 2 runs (8 atoms, 2,312-point k-mesh for the density of states, spin-polarised): 74 s (1,176 k-points) and 92 s (324 k-points) on 16 vCPUs (Intel Xeon)."]}}